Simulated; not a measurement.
{"material": "amorphous SiO₂/largely crystalline HfO₂ with an oxide layer of 75% Al and 25% Gd", "family": "dipole layers between amorphous silica and largely crystalline hafnia", "design": {"dopant": "Al", "codopant": "Gd", "share": 25}, "added_cations_1e14_per_cm2": {"Al": 5.44, "Gd": 1.81}, "method": "Learned potentials made this structure. NEP89 quenched the two films, and PET-MAD relaxed them, and then, with every mass set to 25 u, melted the middle of the stack at 5000 K, held it at 3200 K for 4.5 ps, cooled it to 1400 K in 9 ps and then to 100 K, and relaxed it. r²SCAN in VASP at 420 eV (PAW, Γ point, dipole correction) then relaxed it for up to 12 steps, towards 0.12 eV/Å. Atoms tagged 0 stayed where the potentials put them, and those tagged 2 moved as one body. A threshold shift is the vacuum step of a blank, which is the same stack with a layer of HfO₂, less this stack's. The learned potential is poor for open 4f shells, so it melted Y in place of Gd, and only the DFT relaxation tells the two apart. There Gd is trivalent, with its 4f electrons held in the core, so their levels are left out of the gap. Our DFT code has no PAW file of Eu, Gd or Yb with 4f in the core, so VASP calculated these cells. The undoped ones are our DFT code's.", "check_against_measurements": "This method missed its check: for six elements, differences between mean shifts were 0.32 V off, where 0.25 was allowed and predicting no change gives 0.44. That supports a large change's direction, and not its size. The other quantities are unchecked. Measured with Al alone, in other stacks: +40 mV for each 10¹⁴/cm² (Suarez-Segovia et al., IEEE Electron Device Letters), and +0.12 V for 0.56 nm of its oxide (Zheng et al., IEEE Transactions on Electron Devices, 2022). Measured with Gd alone, in other stacks: about −0.35 V from a cap of unknown dose, though +0.11 V without the gate's silicon overlayer (Caraveo-Frescas et al., Applied Physics Letters, 2012).", "limits": "There is no silicon channel, gate metal or fixed charge, and the layer was put at the interface by hand. The potentials have no explicit long-range electrostatics. PET-MAD's energies favour large dipoles more than r²SCAN's do, so it probably exaggerates differences between layers. The slab's free faces can set its gap. The melt's height is fixed by an assumed volume for each oxide, which the added thickness mostly repeats.", "note": "This is one small glass. Its step scatters from glass to glass by 0.6 to 1.2 V, depending on the layer, so only the mean of many is a prediction. A state's shares are of its weight inside VASP's PAW spheres, and another division would give other shares.", "zero_of_the_shifts": "The blank only adds HfO₂ to HfO₂, which should shift nothing, yet its vacuum step lies 0.26 ± 0.05 V from that of the stack with no layer, for an unknown cause. So the zero of these shifts is unsure by about that much, and those from the blank were mostly more negative than the measured ones. This layer's mean shift is negative from the blank and positive from the stack with no layer, so the calculation doesn't show which way it moves a threshold.", "threshold_shift_of_all_cells_V": {"mean": -0.094, "standard_error": 0.076, "cells": 127, "mean_from_the_stack_with_no_layer": 0.171}, "r2SCAN": {"vacuum_step_hafnia_less_silica_eV": -1.137, "slab_gap_eV": 4.495, "highest_filled_state_shares": {"O": 0.95, "Si": 0.0, "Hf": 0.05, "Gd": 0.0, "Al": 0.0}, "lowest_empty_state_shares": {"O": 0.14, "Si": 0.0, "Hf": 0.84, "Gd": 0.02, "Al": 0.0}, "threshold_shift_V": 0.221, "largest_force_left_eV_per_angstrom": 0.066, "dopants": {"Al": {"effective_coordination_number": 4.26, "oxygen_bond_angstrom": 1.792, "share_of_its_oxygens_on_Si": 0.33, "share_of_its_oxygens_on_Hf": 0.67}, "Gd": {"effective_coordination_number": 4.2, "oxygen_bond_angstrom": 2.255, "share_of_its_oxygens_on_Si": 0.78, "share_of_its_oxygens_on_Hf": 0.33}}, "Si_O_Si_bridges": 39, "oxygens_on_one_Si": 18, "O_O_bonds": 0}, "structure_from_the_learned_potentials": {"cell_angstrom": [10.5, 10.5, 29.0], "elements": "O O O O O O O O O O Si O O Si O Si O Si Si Si O O Si O Si Si O O O O O O O O O Si Si Si Si O O O O Si Si Si Si O O O O O O Si O Si Si Si O Si Si O O O Si O O O O O O O O O Hf O O Hf O O O O Hf Hf O Hf Hf O O O O O O O Hf Hf Hf O O O Hf O O O O Hf O O O O O Hf Hf O O O O Hf O O O Hf Hf O O Hf Hf O O O Hf O Hf O O Hf Hf O Hf O Hf O O O O Gd Al O O O O O O O O Al O Al O Al Al Gd Al O", "tags": "11111101011001100110110011000111111010000000110010101101010001010100000021221212222211112112111112211221111222121222221121212211222221111121221111111111111111111111", "positions_angstrom": [[9.519, 9.601, 15.616], [0.278, 10.489, 10.909], [8.387, 9.57, 10.032], [1.271, 2.379, 11.633], [9.099, 6.445, 11.243], [3.877, 6.105, 17.592], [4.453, 9.65, 6.859], [7.131, 3.741, 12.749], [8.537, 1.467, 6.41], [6.139, 8.054, 10.444], [3.314, 5.39, 11.696], [7.376, 3.233, 5.097], [0.946, 4.693, 7.099], [1.4, 5.428, 14.018], [5.962, 0.061, 10.667], [6.876, 3.673, 9.021], [5.668, 2.308, 6.622], [5.639, 4.035, 13.247], [1.116, 3.531, 10.461], [7.638, 4.477, 6.138], [10.098, 4.075, 10.536], [6.965, 2.122, 9.497], [7.037, 1.801, 5.882], [3.736, 7.984, 8.918], [6.929, 3.338, 17.02], [9.855, 10.082, 9.616], [4.227, 7.091, 6.511], [0.634, 2.072, 6.69], [2.06, 8.692, 6.992], [7.507, 9.313, 12.399], [7.568, 4.672, 10.065], [4.25, 6.359, 10.832], [7.547, 4.141, 15.71], [7.07, 8.94, 14.898], [5.617, 5.243, 14.352], [10.15, 5.696, 7.123], [7.025, 9.328, 10.893], [1.544, 3.213, 7.428], [5.978, 0.838, 9.269], [6.539, 0.26, 5.505], [0.088, 8.867, 8.825], [5.784, 6.479, 8.488], [7.687, 3.846, 7.636], [4.573, 2.698, 7.748], [0.606, 0.945, 12.181], [4.978, 7.229, 9.687], [0.469, 8.68, 7.243], [9.09, 5.178, 5.998], [1.651, 0.56, 13.342], [5.279, 3.87, 8.663], [9.87, 8.123, 13.654], [10.352, 9.984, 6.467], [2.239, 4.643, 10.752], [5.532, 9.308, 15.497], [9.738, 0.863, 8.597], [6.982, 5.673, 15.144], [5.798, 6.813, 6.88], [9.077, 5.309, 10.122], [4.536, 1.378, 8.704], [9.944, 0.983, 6.997], [3.575, 8.362, 7.329], [7.725, 1.313, 14.52], [6.461, 5.6, 6.051], [8.146, 2.696, 17.864], [6.073, 9.755, 6.722], [5.132, 2.628, 13.918], [9.519, 5.755, 8.616], [6.605, 8.215, 6.57], [3.15, 3.108, 7.087], [6.627, 10.364, 8.138], [1.504, 2.949, 9.016], [10.481, 7.232, 6.726], [4.629, 1.304, 22.085], [1.0, 4.983, 18.311], [1.127, 8.025, 23.475], [1.124, 9.279, 21.892], [1.2, 6.51, 15.185], [6.376, 5.441, 22.375], [3.333, 9.986, 17.547], [1.129, 6.554, 22.087], [6.375, 4.066, 23.845], [8.123, 9.281, 21.892], [9.876, 5.443, 22.375], [4.629, 2.774, 23.477], [9.664, 1.205, 12.92], [8.332, 3.923, 19.729], [1.652, 0.312, 16.432], [0.104, 1.634, 16.452], [8.126, 6.557, 22.085], [8.347, 5.426, 18.436], [5.982, 4.273, 17.93], [1.13, 4.028, 21.895], [2.727, 4.802, 20.153], [6.723, 2.774, 20.143], [5.977, 6.444, 18.368], [1.063, 9.277, 19.766], [7.981, 8.733, 16.751], [2.878, 1.626, 23.902], [2.876, 4.067, 23.853], [9.85, 0.07, 20.245], [8.625, 10.01, 13.856], [9.872, 1.628, 23.902], [2.878, 6.878, 23.903], [1.578, 7.745, 18.535], [5.835, 2.224, 16.456], [3.162, 7.995, 17.096], [3.085, 1.662, 15.947], [6.376, 9.318, 23.85], [8.127, 1.309, 22.076], [4.627, 6.556, 22.083], [2.856, 10.213, 20.268], [9.874, 0.192, 22.376], [5.002, 3.484, 19.794], [6.375, 6.875, 23.902], [9.876, 6.877, 23.901], [4.633, 9.28, 21.89], [4.624, 4.029, 21.894], [2.876, 0.192, 22.375], [4.444, 8.143, 15.562], [10.403, 5.145, 13.338], [1.126, 1.304, 22.092], [4.611, 10.019, 19.285], [4.628, 8.025, 23.475], [10.174, 2.872, 19.569], [2.877, 9.318, 23.844], [8.127, 2.776, 23.471], [10.095, 6.492, 18.501], [6.083, 5.393, 20.146], [8.127, 4.033, 21.889], [6.381, 1.624, 23.9], [8.126, 8.026, 23.476], [9.875, 4.069, 23.846], [6.379, 0.189, 22.374], [6.093, 9.705, 16.986], [0.94, 0.157, 18.297], [9.774, 1.354, 18.207], [8.187, 9.326, 19.84], [9.984, 5.264, 20.338], [1.127, 2.777, 23.479], [6.426, 10.262, 20.215], [2.878, 5.439, 22.38], [9.872, 9.319, 23.847], [7.424, 7.902, 18.633], [3.507, 3.483, 18.093], [1.606, 8.915, 15.889], [2.934, 2.278, 13.794], [4.166, 2.102, 17.268], [5.029, 0.079, 14.647], [4.329, 4.227, 12.275], [2.468, 6.053, 12.897], [4.706, 1.528, 18.854], [9.628, 7.382, 16.754], [8.089, 6.073, 14.094], [4.718, 8.072, 18.711], [9.857, 8.018, 19.813], [9.335, 6.573, 12.967], [6.765, 6.654, 16.411], [0.159, 7.999, 15.327], [1.926, 3.965, 14.424], [6.035, 1.455, 14.838], [2.757, 5.021, 18.342], [8.857, 3.198, 13.801], [0.918, 4.188, 20.042], [8.528, 10.254, 18.043]]}, "structure_after_r2SCAN": {"cell_angstrom": [10.5, 10.5, 29.0], "elements": "O O O O O O O O O O Si O O Si O Si O Si Si Si O O Si O Si Si O O O O O O O O O Si Si Si Si O O O O Si Si Si Si O O O O O O Si O Si Si Si O Si Si O O O Si O O O O O O O O O Hf O O Hf O O O O Hf Hf O Hf Hf O O O O O O O Hf Hf Hf O O O Hf O O O O Hf O O O O O Hf Hf O O O O Hf O O O Hf Hf O O Hf Hf O O O Hf O Hf O O Hf Hf O Hf O Hf O O O O Gd Al O O O O O O O O Al O Al O Al Al Gd Al O", "tags": "11111101011001100110110011000111111010000000110010101101010001010100000021221212222211112112111112211221111222121222221121212211222221111121221111111111111111111111", "positions_angstrom": [[9.492, 9.485, 15.629], [0.265, 10.432, 10.89], [8.363, 9.556, 10.004], [1.212, 2.321, 11.627], [9.108, 6.421, 11.243], [3.85, 5.972, 17.557], [4.453, 9.65, 6.859], [7.163, 3.651, 12.696], [8.537, 1.467, 6.41], [6.117, 8.038, 10.454], [3.327, 5.327, 11.702], [7.376, 3.233, 5.097], [0.946, 4.693, 7.099], [1.413, 5.34, 14.019], [5.957, 0.049, 10.662], [6.876, 3.673, 9.021], [5.668, 2.308, 6.622], [5.665, 3.928, 13.188], [1.093, 3.493, 10.472], [7.638, 4.477, 6.138], [10.077, 4.043, 10.518], [6.966, 2.121, 9.493], [7.037, 1.801, 5.882], [3.736, 7.984, 8.918], [6.904, 3.212, 16.976], [9.833, 10.069, 9.603], [4.227, 7.091, 6.511], [0.634, 2.072, 6.69], [2.06, 8.692, 6.992], [7.53, 9.281, 12.381], [7.559, 4.68, 10.058], [4.23, 6.31, 10.813], [7.529, 4.02, 15.672], [7.06, 8.828, 14.872], [5.624, 5.129, 14.301], [10.15, 5.696, 7.123], [7.016, 9.308, 10.885], [1.544, 3.213, 7.428], [5.978, 0.838, 9.269], [6.539, 0.26, 5.505], [0.088, 8.867, 8.825], [5.784, 6.479, 8.488], [7.687, 3.846, 7.636], [4.573, 2.698, 7.748], [0.606, 0.857, 12.168], [4.963, 7.209, 9.694], [0.469, 8.68, 7.243], [9.09, 5.178, 5.998], [1.682, 0.442, 13.283], [5.279, 3.87, 8.663], [9.873, 8.039, 13.66], [10.352, 9.984, 6.467], [2.208, 4.602, 10.795], [5.509, 9.19, 15.455], [9.738, 0.863, 8.597], [6.977, 5.557, 15.11], [5.798, 6.813, 6.88], [9.076, 5.295, 10.117], [4.536, 1.378, 8.704], [9.944, 0.983, 6.997], [3.575, 8.362, 7.329], [7.727, 1.204, 14.513], [6.461, 5.6, 6.051], [8.124, 2.566, 17.814], [6.073, 9.755, 6.722], [5.172, 2.52, 13.859], [9.519, 5.755, 8.616], [6.605, 8.215, 6.57], [3.15, 3.108, 7.087], [6.627, 10.364, 8.138], [1.504, 2.949, 9.016], [10.481, 7.232, 6.726], [4.582, 1.138, 22.013], [0.967, 4.848, 18.253], [1.08, 7.86, 23.403], [1.077, 9.113, 21.82], [1.185, 6.401, 15.206], [6.328, 5.275, 22.303], [3.302, 9.856, 17.513], [1.082, 6.388, 22.015], [6.328, 3.9, 23.773], [8.076, 9.115, 21.82], [9.829, 5.277, 22.303], [4.581, 2.608, 23.405], [9.682, 1.08, 12.948], [8.275, 3.793, 19.666], [1.632, 0.189, 16.415], [0.091, 1.518, 16.434], [8.079, 6.391, 22.013], [8.309, 5.31, 18.398], [5.969, 4.151, 17.892], [1.083, 3.862, 21.823], [2.679, 4.659, 20.102], [6.68, 2.642, 20.07], [5.95, 6.31, 18.327], [1.02, 9.133, 19.707], [7.943, 8.605, 16.728], [2.831, 1.46, 23.83], [2.829, 3.901, 23.781], [9.806, -0.076, 20.192], [8.624, 9.911, 13.872], [9.825, 1.462, 23.83], [2.831, 6.712, 23.831], [1.55, 7.609, 18.485], [5.807, 2.103, 16.416], [3.143, 7.863, 17.056], [3.065, 1.533, 15.924], [6.329, 9.152, 23.778], [8.08, 1.143, 22.004], [4.58, 6.39, 22.011], [2.805, 10.062, 20.207], [9.827, 0.026, 22.304], [4.96, 3.343, 19.747], [6.328, 6.709, 23.83], [9.829, 6.711, 23.829], [4.586, 9.114, 21.818], [4.577, 3.863, 21.822], [2.829, 0.026, 22.303], [4.417, 8.026, 15.526], [10.429, 5.091, 13.306], [1.078, 1.138, 22.02], [4.571, 9.872, 19.24], [4.581, 7.859, 23.403], [10.127, 2.739, 19.513], [2.83, 9.152, 23.772], [8.079, 2.61, 23.399], [10.068, 6.356, 18.453], [6.05, 5.25, 20.099], [8.079, 3.867, 21.817], [6.334, 1.458, 23.828], [8.079, 7.86, 23.404], [9.828, 3.903, 23.774], [6.332, 0.023, 22.302], [6.058, 9.583, 16.951], [0.889, 0.008, 18.251], [9.74, 1.215, 18.165], [8.142, 9.192, 19.781], [9.946, 5.127, 20.272], [1.079, 2.611, 23.407], [6.379, 10.106, 20.169], [2.83, 5.273, 22.308], [9.824, 9.153, 23.775], [7.37, 7.775, 18.594], [3.503, 3.352, 18.059], [1.584, 8.805, 15.869], [2.952, 2.175, 13.752], [4.15, 1.96, 17.239], [5.027, -0.034, 14.594], [4.355, 4.142, 12.218], [2.522, 5.972, 12.943], [4.671, 1.379, 18.824], [9.584, 7.253, 16.725], [8.1, 5.981, 14.085], [4.684, 7.943, 18.652], [9.813, 7.893, 19.726], [9.344, 6.501, 12.965], [6.725, 6.526, 16.38], [0.135, 7.892, 15.335], [1.906, 3.861, 14.414], [6.034, 1.337, 14.802], [2.726, 4.881, 18.29], [8.902, 3.107, 13.775], [0.87, 4.043, 19.978], [8.484, 10.127, 18.004]]}, "run_times": ["melt and quench of 2 cells with the learned potential PET-MAD, 64 runs (164 atoms): 2,095 to 5,584 s each on 4 vCPUs (AMD EPYC, Intel Xeon).", "r²SCAN relaxation in VASP, 128 runs (164 atoms): 663 to 18,390 s each on 16 vCPUs (AMD EPYC, Intel Xeon).", "HSE06 single point in VASP, 4 runs (164 atoms): 1,049 to 1,639 s each on 16 vCPUs (AMD EPYC, Intel Xeon)."]}